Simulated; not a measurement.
{"property": "XPS core-level shifts at a defect", "host": "monoclinic HfO₂", "formula": "HfO2", "space_group": "P2_1/c", "defect": "Ba on a site of Hf next to an interstitial F", "symbol": "Ba_Hf–F_i(-1)", "charge": -1, "series": ["Core-level shifts of F in monoclinic HfO₂", "Core-level shifts of Ba in monoclinic HfO₂", "Core-level shifts of the host's atoms around a guest on a site of Hf next to an interstitial F in monoclinic HfO₂"], "method": "Every value is calculated by DFT, and not measured, in the plane-wave PAW program VASP 6.6.1. The cell has 144 sites, on a lattice from r²SCAN in our DFT code, with one mean-value k-point, a cutoff of 410 eV and the PAW files Ba_sv, F, Hf_sv_GW and O. The start is the lowest state of this charge in an earlier search of many sites, shapes and spins, in r²SCAN and HSE06. Its relaxation is in the meta-GGA r²SCAN, as a closed shell. That state's bonds, charges and core levels are used to choose at most three atoms, within 5.5 Å of the defect. On that structure, r²SCAN, the screened hybrid HSE06 and the GGA PBEsol give each one's binding energy as the difference of two total energies (ΔSCF), without and with a whole core hole. Its electron leaves the cell, the valence electrons relax, and the atoms and the other core electrons are held. The hole has no spin, and there is no spin–orbit coupling. Such an energy holds a constant of the PAW file, so only its shift is given, from a reference in the same supercell. Our own code aligns each cell with the perfect one by its far atoms' core levels, and takes out the potential of a charged defect's images, as Kumagai and Oba's point charges (Phys. Rev. B 89, 195205) in the crystal's calculated static permittivity. Bader charges are from critic2, with the smooth valence density summed in the whole density's basins, so they can differ from all-electron ones. The warm-ups start from neutral atoms' density, which in a charged cell draws a harmless warning from VASP's mixer (BRMIX).", "definitions": "A positive shift is to a higher binding energy. It's that between two peaks of one sample, with one Fermi level, in the limit of few defects. A defect that moves the Fermi level also moves all the peaks together, which isn't counted. A charged defect's own potential is counted, with no screening by free carriers or by a nearby defect of the other sign. The initial-state part is from the Kohn–Sham core level in the ground state, and the screening part is the rest, which is negative where the electrons screen the hole better than at the reference. The final state is the one that an SCF with a closed shell reached, and there are no satellites, widths or intensities. Few atoms lie beside a dilute defect, so a shift doesn't show that its peak could be seen. A small v is a vacancy.", "lab_check": "This method missed its lab check, whose mark was a mean miss of 25%. On 36 shifts of a host's atom with one or two known bonds changed, r²SCAN's mean miss was 0.63 eV, or 56% of the measured shifts' mean size (59% in HSE06 and 52% in PBEsol). Of the 34 that were measured at 0.3 eV or more, it gave 33 the right sign and 1 almost no shift, but it gave the smaller shift of Si–H in silicon the wrong sign. All are lines of O, C, Si, Ge or As, so no metal's line was checked, and none was measured at a lone defect in a bulk crystal. They are of the same bond at a surface, at an interface or in a film, where its strain, screening and charge differ. Our shift was too large in 13 of the 14 where our defect was charged (mostly O–H), and too small in 15 of the 22 where it was neutral. On 6 shifts between two forms of a guest, mostly in heavily doped or implanted samples, r²SCAN's mean miss was 2.55 eV (89%), with every sign right. Most of that miss is from two shifts in SiO₂ between forms of opposite charge, which it made about 2.5 times too large.", "known_error": "In our tests in r²SCAN, a cell about twice as large moved 35 shifts at 16 charged defects by a mean 0.02 eV (1.5% of their mean size) and at most 0.08, and 12 shifts at 6 neutral ones by a mean 0.04 eV (6%) and at most 0.15, at a deep defect in silicon. A cutoff of 600 eV with harder PAW files for the light elements moved 20 shifts by a mean 0.01 eV (0.7%). Like atoms' core levels in the perfect cells differ by up to 0.04 eV, and mostly by under 0.01, so a shift of under 0.1 eV means little. Searching 61 defects again, with three times the random moves, found a lower state at 7 of their 183 stable charges (4%).", "lines": [{"line": "F 1s", "atom": "F2", "which": "the defect's own F", "neighbours_in_r²SCAN": "3 Hf at 2.15 to 2.67 Å, 6 O at 2.26 to 2.75 Å and 1 Ba at 2.42 Å", "Bader_charge_in_r²SCAN_e": -0.8, "against": "the line of F_O(+1) in the same crystal", "shift_eV": {"r²SCAN": -1.2, "HSE06": -1.22, "PBEsol": -1.14}, "agreement_between_methods": "The three methods agree on the sign. They span 0.08 eV, or 7% of their mean size.", "parts_in_r²SCAN_eV": {"initial_state": -1.12, "screening": -0.08}, "alignment_and_images_included_in_r²SCAN_eV": -0.33, "reference_sites_in_r²SCAN": [{"neighbours": "3 Hf at 2.15 to 2.28 Å and 6 O at 2.48 to 2.77 Å", "Bader_charge_e": -0.79}]}, {"line": "Ba 3d", "atom": "Ba3", "which": "the defect's own Ba", "neighbours_in_r²SCAN": "7 O at 2.41 to 2.70 Å and 1 F at 2.42 Å", "Bader_charge_in_r²SCAN_e": 1.59, "against": "the line of Ba_Hf(-2) in the same crystal", "shift_eV": {"r²SCAN": 0.47, "HSE06": 0.48, "PBEsol": 0.45}, "agreement_between_methods": "The three methods agree on the sign. They span 0.03 eV, or 6% of their mean size.", "parts_in_r²SCAN_eV": {"initial_state": 0.43, "screening": 0.04}, "alignment_and_images_included_in_r²SCAN_eV": 0.24, "reference_sites_in_r²SCAN": [{"neighbours": "7 O at 2.36 to 2.61 Å", "Bader_charge_e": 1.56}]}, {"line": "O 1s", "atom": "O1", "which": "part of the defect itself, on no site of O's own or sharing one", "neighbours_in_r²SCAN": "1 O at 1.49 Å, 3 Hf at 2.11 to 2.84 Å and 1 Ba at 2.70 Å", "Bader_charge_in_r²SCAN_e": -0.68, "against": "the mean line of O's sites in the perfect crystal", "note": "With the hole the lowest empty level lies only 0.08 eV in PBEsol above the highest filled one, at this k-point. So some charge may have fallen towards that hole, or another final state may lie close by, and this shift is less sure.", "shift_eV": {"r²SCAN": 1.82, "HSE06": 1.97, "PBEsol": 1.67}, "agreement_between_methods": "The three methods agree on the sign. They span 0.30 eV, or 16% of their mean size.", "parts_in_r²SCAN_eV": {"initial_state": 1.78, "screening": 0.04}, "alignment_and_images_included_in_r²SCAN_eV": -0.14, "reference_sites_in_r²SCAN": [{"share": 0.5, "neighbours": "4 Hf at 2.14 to 2.25 Å", "Bader_charge_e": -1.35, "shift_from_the_mean_eV": 0.24}, {"share": 0.5, "neighbours": "3 Hf at 2.04 to 2.14 Å", "Bader_charge_e": -1.29, "shift_from_the_mean_eV": -0.24}]}], "structure_in_r²SCAN": {"shape": "One O lies between the sites, with 1 O at 1.49 Å, 3 Hf at 2.11 to 2.84 Å and 1 Ba at 2.70 Å. One F lies 0.95 Å from a 3-fold site of O, with 3 Hf at 2.15 to 2.67 Å, 6 O at 2.26 to 2.75 Å and 1 Ba at 2.42 Å. One Ba lies on a 7-fold site of Hf, with 7 O at 2.41 to 2.70 Å and 1 F at 2.42 Å. The site of O that holds F is of kind 2 of 2, which has 3 Hf at 2.04 to 2.14 Å in the perfect crystal.", "largest_force_eV_per_Å": 0.04, "triplet_above_the_closed_shell_at_this_structure_and_k_point_eV": 3.54, "nearest_and_most_shifted_atoms": {"columns": "atom, x, y and z (Å from the defect's middle), Bader charge (e), and initial-state shift (eV; Ba 3d, F 1s, Hf 4f and O 1s) from its own site in the perfect crystal, or for one of the defect's own atoms from its reference", "rows": ["O1 0.165 -1.544 -0.173 -0.68 +1.78", "F2 -1.274 0.574 0.046 -0.80 -1.12", "Ba3 1.109 0.970 0.128 +1.59 +0.43", "O4 -0.055 -2.639 0.809 -0.76 +2.61", "Hf5 -1.831 -1.450 0.496 +2.63 +0.12", "O6 -2.889 -0.420 -1.187 -1.35 -0.17", "Hf7 -1.343 0.835 -2.221 +2.61 +0.05", "O8 -2.381 2.402 -0.997 -1.34 -0.16", "O9 0.055 3.028 0.795 -1.27 -0.93", "O10 2.096 -0.548 1.731 -1.33 -0.58", "O11 0.350 1.871 -2.115 -1.28 -0.59", "O12 2.586 -0.573 -1.243 -1.32 -0.64", "O13 2.468 2.310 1.847 -1.35 -0.65", "O14 2.943 2.390 -1.067 -1.35 -0.67", "O15 0.548 -3.487 -1.882 -1.29 -0.21", "O16 -3.301 -0.295 1.498 -1.35 -0.07"]}, "references": {"Ba_Hf(-2)": "One Ba lies on a 7-fold site of Hf, with 7 O at 2.36 to 2.61 Å.", "F_O(+1)": "One F lies on a 3-fold site of O, with 3 Hf at 2.15 to 2.28 Å and 6 O at 2.48 to 2.77 Å. The site of O that holds F is of kind 2 of 2, which has 3 Hf at 2.04 to 2.14 Å in the perfect crystal."}, "primitive_cell_Å": ["5.1136 0.0000 -0.0068", "0.0000 5.1816 0.0000", "-0.8647 0.0000 5.2237"], "supercell_matrix": [[-1, 2, -1], [1, 2, 1], [2, -1, -1]], "nearest_image_Å": 12.4}, "run_times": ["r²SCAN relaxation in VASP, with core levels and a triplet's single point, 2 runs (144 to 145 atoms): 801 to 2,510 s each on 16 vCPUs (Intel Xeon).", "r²SCAN relaxation of the perfect cell in VASP, with core levels and Bader charges (144 atoms): 341 s on 16 vCPUs (AMD EPYC).", "r²SCAN relaxation in VASP, with core levels, a triplet's single point and Bader charges (144 atoms): 707 s on 16 vCPUs (AMD EPYC).", "r²SCAN single point in VASP, and its Bader charges in critic2, 4 runs (144 to 145 atoms): 251 to 326 s each on 16 vCPUs (AMD EPYC, Intel Xeon).", "r²SCAN single points without a core hole and with each, in VASP, from a semilocal warm-up, 4 runs (144 to 145 atoms): 470 to 1,125 s each on 16 vCPUs (AMD EPYC, Intel Xeon).", "HSE06 single point without a core hole, in VASP, from a semilocal warm-up, 4 runs (144 to 145 atoms): 1,096 to 2,095 s each on 16 vCPUs (AMD EPYC, Intel Xeon).", "HSE06 single point with a core hole, in VASP, from a semilocal warm-up, 7 runs (144 to 145 atoms): 1,254 to 2,184 s each on 16 vCPUs (AMD EPYC, Intel Xeon).", "PBEsol single points without a core hole and with each, in VASP, from a semilocal warm-up, 4 runs (144 to 145 atoms): 282 to 603 s each on 16 vCPUs (AMD EPYC, Intel Xeon).", "PBEsol single point without a core hole, in VASP, from a semilocal warm-up (144 atoms): 222 s on 16 vCPUs (AMD EPYC)."]}